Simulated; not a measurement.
{"formula": "Sr3Sc2Bi4", "space_group": "C2/m", "property": "electronic permittivity and Born charges", "method": {"name": "HSE06 perturbation theory, with the ions held, on the structure from r²SCAN+rVV10", "program": "dft", "known_error": "In our tests of HSE06 on 19 crystals without moments, the electronic permittivity was typically 2% from the measured one, and at worst 35% too low."}, "notes": ["The structure's stability wasn't tested in HSE06.", "The remaining notes are on the crystal's structure and ground state.", "The ground state's two gaps alone don't show whether spin–orbit coupling has inverted the bands.", "Without spin–orbit coupling, the gap in r²SCAN+rVV10 of a compound of Pb, Bi or Po can be far wider than the real one, as it is in PbTe and Bi₂Te₃.", "With spin–orbit coupling a gap in r²SCAN+rVV10 is usually too narrow, unless the bands are inverted, so it needn't be nearer the real one than the gap without."], "caution": "Some of these results are doubtful; see the notes after them.", "values": {"electronic_permittivity": null, "refractive_index": null, "principal_refractive_indices": null, "birefringence": null, "reflectance_below_the_gap": null, "electronic_polarisability_Å3_per_formula_unit": null, "electronic_permittivity_tensor": null, "born_charges_e": null}, "structure": {"cell": {"a": 15.142, "b": 4.785, "c": 10.553, "beta": 124.25}, "sites": [["Sr", "2a", 0, 0, 0], ["Sr", "4i", 0.3657, 0, 0.2636], ["Sc", "4i", 0.3212, 0, 0.6505], ["Bi", "4i", 0.0877, 0, 0.4037], ["Bi", "4i", 0.3224, 0, 0.916]], "relaxed_in": "r²SCAN+rVV10", "starting_structure": "a calculated one from the Alexandria database"}, "ground_state": {"method": "r²SCAN+rVV10", "program": "dft", "energy_above_hull_meV_per_atom": 75, "magnetic_order": "none"}, "notes_on_the_results": {"notes": ["Those differ slightly, which adds to the error of any difference between the runs, and can by itself fail a check.", "The numbers that follow are only as calculated, and are too unsure to count as results. The response to a field didn't converge with the k-points of our usual mesh, and no finer one was run.", "Electronic permittivity ε∞, with the ions held: 9.94 along b, and from 10.59 to 12.05 in the plane of a and c, with a mean of 10.86. Well below the gap and above the vibrations, the mean gives a refractive index of 3.295, and the birefringence is 0.319.", "Born charges in e, as means over directions: Sr1 +1.95 (principal values +1.21, +2.24 and +2.41), Sr2 +2.77 (principal values +2.42, +2.63 and +3.25), Sc +2.19 (principal values +1.21, +2.32 and +3.05), Bi1 −3.04 (principal values −3.70, −3.05 and −2.37), Bi2 −2.90 (principal values −3.87, −2.46 and −2.37).", "Where the gap without exact exchange is narrow or closed, as it is here, HSE06's electronic permittivity can be far off.", "Spin–orbit coupling more than halves the gap in r²SCAN+rVV10, so these values, which leave it out, may be far off."]}, "run_times": {"this_property": ["HSE06 single point (9 atoms, 30 k-points): 11 s on 16 vCPUs (AMD EPYC).", "HSE06 DFPT permittivity and Born charges with their ground state (9 atoms, 30 k-points): 9.7 min on 32 vCPUs (Intel Xeon).", "r²SCAN DFPT permittivity and Born charges with their ground state (9 atoms, 30 k-points): 37 s on 16 vCPUs (AMD EPYC).", "r²SCAN DFPT permittivity and Born charges with their ground state (9 atoms, 135 k-points, further k-points of its own for the field's response): 74 s on 16 vCPUs (Intel Xeon).", "Together these used 5.7 vCPU-hours."]}}